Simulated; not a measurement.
{"formula": "LaNiCuAl", "space_group": "R3m", "property": "Bader charges", "method": {"name": "r²SCAN, with Bader's analysis of the density", "program": "our DFT code", "known_error": "In our tests on over 100 crystals, our DFT code's and VASP's mean charges of an element differed by 0.01 e in the median, and by about 0.3 e at most, in perchlorates, where our DFT code's match a calculation with all the electrons."}, "notes": ["A Bader charge is not an oxidation state: in a salt it's usually smaller, and in an alloy it also counts how the atoms share the space.", "Our own script averages the atoms' charges, and gives any maximum of the density on a bond between two like atoms of a non-metal or metalloid to those atoms.", "Electrons between the atoms, as in an electride, count as an atom's unless the density has a maximum there."], "values": {"mean_charges_e": {"La": 1.38, "Ni": -1.49, "Cu": -1.09, "Al": 1.21}, "mean_basin_volumes_Å3": {"La": 23.9, "Ni": 21.0, "Cu": 19.8, "Al": 12.1}}, "structure": {"cell": {"a": 4.244, "c": 14.762}, "sites": [["La", "3a", 0, 0, 0], ["Ni", "3a", 0, 0, 0.1902], ["Cu", "3a", 0, 0, 0.8037], ["Al", "3a", 0, 0, 0.5073]], "relaxed_in": "r²SCAN", "starting_structure": "a calculated one from the Alexandria database"}, "ground_state": {"method": "r²SCAN", "program": "our DFT code", "energy_above_hull_meV_per_atom": 23, "magnetic_order": "none"}, "run_times": {"this_property": ["Our DFT code, r²SCAN single point with Bader charges (4 atoms, 3,125 k-points): 36 s on 4 vCPUs (AMD EPYC)."]}}